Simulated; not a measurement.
{"formula": "Na2CaCoO4", "space_group": "I-4", "property": "relaxed structure and formation energy", "method": {"name": "r²SCAN+U (U = 2.3 eV on Co)", "program": "dft", "known_error": "On oxides and halides with a U in our tests, it missed measured formation enthalpies by 0.03 eV per atom and volumes by 1% on average. Its competing phases and elements may have used any of our builds. Put on one zero, their energies agreed within 0.13 meV per atom in nine of ten, but about one magnetic run in fifty ended in another state."}, "notes": ["A learned potential took the relaxation's first steps, and DFT finished it. No distortion of lower symmetry was looked for, except any that an order of spins or orbitals brings, so the crystal may be unstable against one.", "The hull is built from a list of measured and predicted phases of these elements, in the same method. Most of those were relaxed by a learned potential and then loosely by DFT, which in a few left the potential's cell as it was.", "The energies of the metals with a U, and of O₂, F₂ and Cl₂, each have a shift that is fitted to measured formation enthalpies.", "A label such as Na1 counts that element's sites, in the structure's order.", "The formation energy is relative to bcc Na, fcc Ca, Co's fitted energy and O₂'s fitted energy.", "Our list of phases has no other structure of this formula, so none was compared.", "Its gap is called direct or indirect in the zone of the magnetic cell, which is 4 times as large as the crystal's primitive cell and folds its bands.", "In our tests on oxides, the gap in r²SCAN with a U missed measured ones by 0.5 eV on average, and was about as often too wide as too narrow.", "r²SCAN+U can choose the wrong magnetic order, or give one to a crystal that really has none."], "caution": "Some of these results are doubtful; see the notes after them.", "structure": {"cell": {"a": 5.578, "c": 6.525}, "sites": [["Na", "2a", 0, 0, 0], ["Na", "2c", 0, 0.5, 0.25], ["Ca", "2b", 0, 0, 0.5], ["Co", "2d", 0, 0.5, 0.75], ["O", "8g", 0.2172, 0.2803, 0.684]], "relaxed_in": "r²SCAN+U (U = 2.3 eV on Co)", "before_relaxation": {"source": "a calculated one from the Alexandria database", "space_group": "I-4", "cell": {"a": 5.627, "c": 6.796}, "sites": [["Na", "2a", 0, 0, 0], ["Na", "2c", 0, 0.5, 0.25], ["Ca", "2b", 0, 0, 0.5], ["Co", "2d", 0, 0.5, 0.75], ["O", "8g", 0.2118, 0.2805, 0.6745]]}}, "values": {"formation_energy_eV_per_atom": -1.813, "energy_above_hull_meV_per_atom": 95, "band_gap_eV": 1.59, "gap_is_direct": true, "least_direct_gap_eV": 1.59, "density_g_per_cm3": 3.42, "volume_Å3_per_atom": 12.69, "magnetic_order": "antiferromagnetic", "kind_of_order_is_decided_in_this_method": true, "net_moment_μB_per_formula_unit": 0.0, "dimensions_of_bonding": 3, "is_polar": false, "nearest_neighbours_Å": {"Co–O": 1.78, "Na–O": 2.26, "Ca–O": 2.31}, "neighbours": {"Na1": "8 O (4 at 2.33 and 4 at 2.86 Å)", "Na2": "4 O at 2.26 Å [NaO₄, with angles of 92 and 158°]", "Ca": "8 O (4 at 2.31 and 4 at 2.87 Å)", "Co": "4 O at 1.78 Å [CoO₄, with angles of 93 and 152°]", "O": "1 Co at 1.78 Å, 3 Na (1 at 2.26, 1 at 2.33 and 1 at 2.86 Å) and 2 Ca at 2.31 and 2.87 Å"}, "shortest_distances_of_other_pairs_Å": {"Na–Na": 3.23, "Na–Ca": 3.23, "Na–Co": 3.23, "Ca–Co": 3.23}, "lowest_mixture_of_other_formulas": [{"formula": "NaCoO2", "space_group": "R-3m", "share_of_atoms": 0.375, "formation_energy_eV_per_atom": -1.532, "structure_is_from": "the Materials Project"}, {"formula": "Na4CoO4", "space_group": "P-1", "share_of_atoms": 0.281, "formation_energy_eV_per_atom": -1.494, "structure_is_by_analogy": true}, {"formula": "CaO", "space_group": "Fm-3m", "share_of_atoms": 0.25, "formation_energy_eV_per_atom": -3.293, "structure_is_from": "the Materials Project"}, {"formula": "NaO2", "space_group": "Pnnm", "share_of_atoms": 0.094, "formation_energy_eV_per_atom": -0.954, "structure_is_from": "the Materials Project"}], "energy_above_that_mixture_meV_per_atom": 95}, "notes_on_the_results": {"notes": ["Through its 8 O, Na1 shares faces with 2 Ca, edges with 4 Na, 4 Ca and 4 Co, and corners with 8 Na. Through its 4 O, Na2 shares edges with 4 Na and 4 Ca, and corners with 4 Co. Through its 8 O, Ca shares faces with 2 Na, edges with 8 Na and 4 Co, and corners with 8 Ca. Through its 4 O, Co shares edges with 4 Na and 4 Ca, and corners with 4 Na.", "Occupations of the d shells' natural orbitals, out of 1 for each spin, with U = 2.3 eV on Co: Co, majority 1.00 × 3, 0.97, 0.67 and minority 0.96, 0.51, 0.30 × 3.", "The electrons with a U may settle in several states, and this is the lowest that a search found in this cell."]}, "run_times": {"relaxation_and_ground_state": ["The learned potential PET-OMat, first guess at the structure, which DFT may not use (8 atoms): 9 s on 4 vCPUs (Intel Xeon).", "r²SCAN+U single point, 14 runs: from 8 s (8 atoms, 96 k-points, spin-polarised) to 34 s (32 atoms, 16 k-points, spin-polarised, light settings) on 4 vCPUs (Intel Xeon), summing to 4.3 min.", "r²SCAN+U single point, 2 runs (spin-polarised): 20 s (16 atoms, 256 k-points) and 42 s (32 atoms, 128 k-points) on 16 vCPUs (Intel Xeon).", "r²SCAN+U search for the lowest filling of the orbitals, 2 runs (spin-polarised, light settings): 10 s (8 atoms, 3×3×3 k-mesh) and 28 s (32 atoms, 2×2×2 k-mesh) on 4 vCPUs (Intel Xeon).", "r²SCAN+U relaxation (8 atoms, 96 k-points, spin-polarised, 6 steps): 25 s on 4 vCPUs (Intel Xeon).", "r²SCAN+U single point with band energies, 2 runs (32 atoms, 128 k-points, spin-polarised): 30 s (bands at 3 k-points) and 81 s (bands at 24 k-points) on 16 vCPUs (Intel Xeon).", "Together these used 68 vCPU-minutes."]}}